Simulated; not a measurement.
{"formula": "HgCdBr3", "space_group": "C2/m", "property": "relaxed structure and formation energy", "method": {"name": "r²SCAN+rVV10", "program": "dft"}, "notes": ["A learned potential took the relaxation's first steps, and DFT finished it. No distortion of lower symmetry was looked for, except any that an order of spins or orbitals brings, so the crystal may be unstable against one.", "The values with spin–orbit coupling rest on a further run, with no atom moved. All the others leave it out.", "The hull is built from a list of measured and predicted phases of these elements, in the same method. Most of those were relaxed by a learned potential and then loosely by DFT, which in a few left the potential's cell as it was.", "A label such as Br1 counts that element's sites, in the structure's order.", "The formation energy is relative to solid Hg, hcp Cd and solid Br₂.", "Our list of phases has no other structure of this formula, so none was compared.", "The gap of a halide in r²SCAN+rVV10 is typically 25 to 35% too narrow, by our tests."], "structure": {"cell": {"a": 12.283, "b": 5.664, "c": 8.435, "beta": 96.27}, "sites": [["Hg", "4i", 0.0949, 0, 0.4482], ["Cd", "4i", 0.3568, 0, 0.0616], ["Br", "4i", 0.1474, 0, 0.9252], ["Br", "4i", 0.2915, 0, 0.3704], ["Br", "4i", 0.4409, 0, 0.7762]], "relaxed_in": "r²SCAN+rVV10", "before_relaxation": {"source": "a calculated one from the Alexandria database", "space_group": "C2/m", "cell": {"a": 12.599, "b": 5.823, "c": 8.852, "beta": 94.1}, "sites": [["Hg", "4i", 0.0959, 0, 0.449], ["Cd", "4i", 0.3565, 0, 0.0606], ["Br", "4i", 0.1555, 0, 0.9349], ["Br", "4i", 0.2896, 0, 0.3701], ["Br", "4i", 0.4504, 0, 0.7853]]}}, "values": {"formation_energy_eV_per_atom": -0.796, "energy_above_hull_meV_per_atom": 30, "cohesive_energy_eV_per_atom": 2.1, "band_gap_eV": 2.85, "gap_is_direct": true, "least_direct_gap_eV": 2.85, "density_g_per_cm3": 6.29, "volume_Å3_per_atom": 29.17, "magnetic_order": "none", "formation_energy_with_spin_orbit_eV_per_atom": -0.788, "band_gap_with_spin_orbit_eV": 2.83, "least_direct_gap_with_spin_orbit_eV": 2.83, "dimensions_of_bonding": 3, "is_polar": false, "nearest_neighbours_Å": {"Hg–Br": 2.57, "Cd–Br": 2.7}, "neighbours": {"Hg": "5 Br (1 at 2.57, 2 at 3.41 and 2 at 3.44 Å) and 1 Hg at 2.58 Å [2 more Br at 4.00 to 4.09 Å]", "Cd": "6 Br at 2.70 to 2.83 Å [CdBr₆ octahedron, angles 83 to 93°]", "Br1": "3 Cd (1 at 2.70 and 2 at 2.83 Å)", "Br2": "1 Hg at 2.57 Å and 1 Cd at 2.81 Å (Hg–Br–Cd 127°)", "Br3": "2 Cd at 2.70 and 2.72 Å (88° apart) and 2 Hg at 3.41 Å"}, "shortest_distances_of_other_pairs_Å": {"Cd–Cd": 3.77}, "lowest_mixture_of_other_formulas": [{"formula": "CdBr2", "space_group": "P6_3mc", "share_of_atoms": 0.6, "formation_energy_eV_per_atom": -1.048, "structure_is_from": "the Materials Project"}, {"formula": "HgBr", "space_group": "I4/mmm", "share_of_atoms": 0.4, "formation_energy_eV_per_atom": -0.492, "structure_is_from": "the Materials Project"}], "energy_above_that_mixture_meV_per_atom": 30}, "notes_on_the_results": {"notes": ["Through its 5 Br, Hg shares edges with 4 Hg, and corners with 7 Cd. Through its 6 Br, Cd shares edges with 3 Cd, and corners with 7 Hg and 2 Cd (Cd–Br–Cd 175°).", "No moments survive from a start with parallel spins.", "The band gap is direct, at the zone-boundary point k = (1, 0, −0.5). Here k is in the reciprocal axes of the conventional cell."], "on_the_method": {"known_error": "On compounds with a large volume per atom in our tests, it missed measured formation enthalpies by 0.06 eV per atom and volumes by 1.7% on average. Its competing phases and elements may have used any of our builds. Put on one zero, their energies agreed within 0.13 meV per atom in nine of ten, but about one magnetic run in fifty ended in another state."}}, "run_times": {"relaxation_and_ground_state": ["The learned potential PET-MAD, first guess at the structure, which DFT may not use (10 atoms): 8 s on 4 vCPUs (AMD EPYC).", "r²SCAN+rVV10 single point, 2 runs (10 atoms): 11 s (36 k-points, spin-polarised) and 15 s (24 k-points) on 4 vCPUs (Intel Xeon).", "r²SCAN+rVV10 single point (10 atoms, 162 k-points): 8 s on 16 vCPUs (Intel Xeon).", "r²SCAN+rVV10 relaxation (10 atoms, 36 k-points, 7 steps): 6 s on 16 vCPUs (AMD EPYC).", "r²SCAN+rVV10 single point with band energies, 2 runs (10 atoms, 36 k-points): 5 s (bands at 86 k-points) and 8 s (bands at 41 k-points) on 16 vCPUs.", "r²SCAN+rVV10+SOC single point with band energies (10 atoms, 24 k-points, bands at 11 k-points): 5 s on 16 vCPUs (AMD EPYC).", "Together these used 11 vCPU-minutes."]}}